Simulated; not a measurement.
{"formula": "BaSO4", "space_group": "Pnma", "property": "lattice thermal conductivity", "of": {"temperature_K": 300}, "method": {"name": "the phonons' Boltzmann equation with three-phonon, four-phonon and isotope scattering, and wave-like tunnelling between branches, on forces from r²SCAN", "program": "The DFT code, and phono3py 4.13, with our own scripts for the force constants, the four-phonon rates and the isotopes' scattering", "known_error": "In our test of r²SCAN near 300 K on 44 crystals that are bonded in three dimensions, it lay typically 13% above single crystals' measured values and 50% above polycrystals', and one in ten was off by a factor of 2. Our first tests had four-phonon rates from the quartic constants alone. With this record's method, on r²SCAN's or r²SCAN+rVV10's forces from the DFT code, 68 crystals' conductivities near 300 K lay a median of 12% above their measured values, and missed them by a factor of 1.3 on average. Most of those have no molecular ion."}, "notes": ["The conductivity is a mean over directions, for the perfect lattice as it is at 0 K, whether or not that survives to this temperature.", "The force constants were fitted to the forces in 58 randomly displaced supercells, with Born charges found by perturbation theory with r²SCAN.", "The strongest bonds set the cubic forces' share, which says little of a loosely held atom.", "The carriers' medians are weighted by the heat that each mode carries, and that of the free path needn't be the product of the other two. These medians follow whichever modes still carry the heat, so more scattering can raise them.", "Branches are counted from the lowest at each wavevector.", "The phonons' mesh has 315 wavevectors, and a listed mode's share of the heat is that of all its equivalent wavevectors together. The modes nearest Γ also stand for the longer waves that the mesh misses, so their shares, and those of the lowest frequencies, depend on the mesh. The four-phonon rates are sampled at random, so the lifetime and share of a mode that is scattered mostly that way can be far off.", "Tunnelling between branches is in the conductivity, and is left out of the shares of the heat and of the medians.", "The grains' walls are taken to scatter every phonon. The values by axis within one grain have the bulk crystal's tunnelling.", "An element's sites are numbered in the order in which the structure lists them.", "Wavevectors q are in the reciprocal axes of the conventional cell.", "The remaining notes are on the crystal's structure and ground state.", "The gap in r²SCAN is typically 20 to 30% too narrow, by our tests."], "caution": "The crystal's structure or ground state is in some doubt; see the notes after the results.", "values": {"conductivity_W_per_m_K": 1.1, "conductivity_by_axis_W_per_m_K": {"a": 1.2, "b": 1.1, "c": 0.98}, "isotopically_pure_conductivity_W_per_m_K": 1.1, "conductivity_in_100_nm_grains_W_per_m_K": 0.98, "conductivity_by_axis_within_one_100_nm_grain_W_per_m_K": {"a": 1.1, "b": 0.98, "c": 0.88}, "frequency_below_which_heat_is_carried_in_100_nm_grains_cm-1": {"50%": 50, "90%": 169}, "percent_of_heat_by_the_lowest_three_branches_in_100_nm_grains": 56, "lattice_thermal_diffusivity_mm2_per_s": 0.56, "isochoric_heat_capacity_MJ_per_m3_K": 1.93, "heat_carriers": {"median_free_path_nm": 6.0, "median_speed_km_per_s": 2.0, "median_lifetime_ps": 2.8, "percent_of_heat_capacity_that_carries_half_the_heat": 1.3}, "frequency_below_which_heat_is_carried_cm-1": {"50%": 45, "90%": 159}, "percent_of_heat_by_frequency_cm-1": {"0 to 25": 14, "25 to 50": 42, "50 to 75": 16, "75 to 100": 8, "100 to 125": 7, "125 to 150": 3, "150 to 175": 3, "175 to 200": 2, "200 to 225": 1, "over 225": 5}, "percent_of_heat_by_branch": {"1": 18, "2": 22, "3": 21, "4": 2, "5": 2, "6": 2, "7 to 72": 32}, "modes_that_carry_the_most_heat": [{"branch": 3, "at": "q = (1/5, 0, 0)", "equivalent_wavevectors": 2, "frequency_cm-1": 35, "speed_km_per_s": 4.6, "lifetime_ps": 12, "percent_of_heat": 4.9}, {"branch": 3, "at": "q = (0, 0, 1/7)", "equivalent_wavevectors": 2, "frequency_cm-1": 32, "speed_km_per_s": 4.7, "lifetime_ps": 9.2, "percent_of_heat": 3.2}, {"branch": 3, "at": "q = (1/5, 0, 1/7)", "equivalent_wavevectors": 4, "frequency_cm-1": 45, "speed_km_per_s": 4.1, "lifetime_ps": 5.6, "percent_of_heat": 2.8}, {"branch": 3, "at": "q = (0, 1/9, 0)", "equivalent_wavevectors": 2, "frequency_cm-1": 29, "speed_km_per_s": 4.1, "lifetime_ps": 9.4, "percent_of_heat": 2.6}, {"branch": 3, "at": "q = (1/5, 1/9, 0)", "equivalent_wavevectors": 4, "frequency_cm-1": 46, "speed_km_per_s": 4.1, "lifetime_ps": 4.5, "percent_of_heat": 2.3}, {"branch": 2, "at": "q = (1/5, 0, 1/7)", "equivalent_wavevectors": 4, "frequency_cm-1": 27, "speed_km_per_s": 2.7, "lifetime_ps": 11, "percent_of_heat": 2.2}, {"branch": 2, "at": "q = (1/5, 0, 0)", "equivalent_wavevectors": 2, "frequency_cm-1": 18, "speed_km_per_s": 2.5, "lifetime_ps": 17, "percent_of_heat": 2.0}, {"branch": 2, "at": "q = (1/5, 1/9, 1/7)", "equivalent_wavevectors": 8, "frequency_cm-1": 31, "speed_km_per_s": 2.7, "lifetime_ps": 5.1, "percent_of_heat": 1.9}], "heat_capacity_weighted_anharmonic_linewidth_percent_of_frequency": 4.0, "cubic_forces_at_classical_thermal_displacements_percent_of_harmonic": 13, "four_phonon_percent_of_heat_carrying_phonons_scattering": 20, "tunnelling_percent_of_conductivity": 24}, "measured": ["Measured: thermal conductivity 1.33 W/(m K) (barite, polycrystal, 298 K).", "Measured: thermal conductivity 1.31 W/(m K) (barite, 293 K)."], "structure": {"cell": {"a": 8.905, "b": 5.454, "c": 7.177}, "sites": [["Ba", "4c", 0.1845, 0.25, 0.1578], ["S", "4c", 0.0635, 0.25, 0.6906], ["O", "4c", 0.1851, 0.25, 0.5502], ["O", "4c", 0.4135, 0.25, 0.8941], ["O", "8d", 0.0807, 0.0291, 0.8115]], "relaxed_in": "r²SCAN", "starting_structure": "a measured one from the Crystallography Open Database"}, "ground_state": {"method": "r²SCAN", "program": "dft", "energy_above_hull_meV_per_atom": 0, "magnetic_order": "none"}, "notes_on_the_results": {"notes": ["The isotopes' scattering is by Tamura's formula, with each atom's density of modes from our own sum over 13,888 wavevectors, in place of phono3py's widths.", "The four-phonon rates are our own sum of the golden rule. Beside the quartic constants, their amplitude has the cubic ones in second order, which cancel much of the quartic term where stiff bonds swing.", "Resonances, which the three-phonon rates already count, are subtracted from the four-phonon ones, and a rate that then falls below zero is set to zero.", "The conductivity would be 20% higher without four-phonon scattering, and unchanged in the relaxation-time approximation.", "Our own correction for the longest sound waves, which phono3py's mesh samples poorly, gives 11% of the conductivity.", "Tunnelling isn't calculated again for the mean values without four-phonon scattering, with one isotope of each element and in grains, but is held at 0.26 W/(m K).", "By the fitted force constants, the lowest optical mode at Γ is 50 cm⁻¹, moving the atoms mostly along b, with 80% of its kinetic energy on Ba and 19% on O (10% on O2); and the lowest mode of the waves that double the cell, at q = (0, 0, 1/2), is 31 cm⁻¹, moving the atoms mostly along b, with 62% of its kinetic energy on Ba and 28% on O (13% on O3 and 11% on O2). Under 40 cm⁻¹ the fit can be off by tens of cm⁻¹, and can hide a weak instability.", "A separate calculation of its harmonic spectrum, by frozen waves, found no imaginary mode at its own wavevectors.", "The remaining notes are on the crystal's structure and ground state.", "Learned potentials relaxed some other structures of this formula and put them higher, and DFT didn't calculate them, so one may still be lower."]}, "run_times": {"this_property": ["Drawing of randomly displaced supercells: 3 s on 4 vCPUs (Intel Xeon).", "r²SCAN single point, 62 runs: from 8 s (72 atoms, 4 k-points) to 30 s (120 atoms, 6 k-points) on 16 vCPUs (AMD EPYC), summing to 15 min.", "r²SCAN DFPT permittivity and Born charges with their ground state (24 atoms, 36 k-points, further k-points of its own for the field's response): 17 s on 16 vCPUs (AMD EPYC).", "phono3py and our own script, phonon Boltzmann transport with three-phonon scattering and randomly sampled four-phonon processes, after a fit of force constants to given forces (24 atoms, 315 three-phonon q-points): 13 min on 16 vCPUs (AMD EPYC).", "Together these used 7.5 vCPU-hours."]}}